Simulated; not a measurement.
{"formula": "NaAgSn2Br6", "space_group": "R3", "property": "relaxed structure and formation energy", "method": {"name": "r²SCAN+rVV10", "program": "dft"}, "notes": ["A learned potential took the relaxation's first steps, and DFT finished it. No distortion of lower symmetry was looked for, except any that an order of spins or orbitals brings, so the crystal may be unstable against one.", "The values with spin–orbit coupling rest on a further run, with no atom moved. All the others leave it out.", "The hull is built from a list of measured and predicted phases of these elements, in the same method. Most of those were relaxed by a learned potential and then loosely by DFT, which in a few left the potential's cell as it was.", "In our tests the cohesive energies of 22 transition metals missed by 0.4 eV per atom on average, and a compound carries its elements' errors in proportion.", "A label such as Sn1 counts that element's sites, in the structure's order.", "The formation energy is relative to bcc Na, fcc Ag, grey Sn and solid Br₂.", "Our list of phases has no other structure of this formula, so none was compared.", "r²SCAN+rVV10 puts Cu's and Ag's filled d levels too high, so such a compound's gap is typically 1 to 2 eV too narrow, and can close.", "With spin–orbit coupling a gap in r²SCAN+rVV10 is usually too narrow, so it needn't be nearer the real one than the gap without."], "structure": {"cell": {"a": 7.486, "c": 19.587}, "sites": [["Na", "3a", 0, 0, 0], ["Ag", "3a", 0, 0, 0.4956], ["Sn", "3a", 0, 0, 0.1919], ["Sn", "3a", 0, 0, 0.6894], ["Br", "9b", 0.0238, 0.7175, 0.5987], ["Br", "9b", 0.0262, 0.3106, 0.1008]], "relaxed_in": "r²SCAN+rVV10", "before_relaxation": {"source": "a calculated one from the Alexandria database", "space_group": "R3", "cell": {"a": 7.579, "c": 20.257}, "sites": [["Na", "3a", 0, 0, 0], ["Ag", "3a", 0, 0, 0.4946], ["Sn", "3a", 0, 0, 0.1906], ["Sn", "3a", 0, 0, 0.6882], ["Br", "9b", 0.0125, 0.7106, 0.6003], ["Br", "9b", 0.0198, 0.3104, 0.1024]]}}, "values": {"formation_energy_eV_per_atom": -0.908, "energy_above_hull_meV_per_atom": 39, "cohesive_energy_eV_per_atom": 2.92, "band_gap_eV": 2.63, "gap_is_direct": false, "least_direct_gap_eV": 2.74, "density_g_per_cm3": 4.44, "volume_Å3_per_atom": 31.69, "magnetic_order": "none", "formation_energy_with_spin_orbit_eV_per_atom": -0.899, "band_gap_with_spin_orbit_eV": 2.46, "least_direct_gap_with_spin_orbit_eV": 2.48, "dimensions_of_bonding": 3, "is_polar": true, "nearest_neighbours_Å": {"Ag–Br": 2.78, "Sn–Br": 2.83, "Na–Br": 2.86}, "neighbours": {"Na": "6 Br (3 at 2.86 and 3 at 2.98 Å) [NaBr₆ octahedron, angles 81 to 100°]", "Ag": "6 Br (3 at 2.78 and 3 at 2.99 Å) [AgBr₆ octahedron, angles 79 to 103°]", "Sn1": "6 Br (3 at 2.86 and 3 at 3.13 Å) [SnBr₆ octahedron, angles 82 to 101°]", "Sn2": "6 Br (3 at 2.83 and 3 at 3.17 Å)", "Br1": "2 Sn at 2.83 and 3.13 Å, 1 Na at 2.86 Å and 1 Ag at 2.99 Å", "Br2": "1 Ag at 2.78 Å, 2 Sn at 2.86 and 3.17 Å and 1 Na at 2.98 Å"}, "shortest_distances_of_other_pairs_Å": {"Na–Sn": 3.76, "Ag–Sn": 3.8}, "lowest_mixture_of_other_formulas": [{"formula": "SnBr2", "space_group": "Pnma", "share_of_atoms": 0.6, "formation_energy_eV_per_atom": -0.832, "structure_is_from": "the Materials Project"}, {"formula": "AgBr", "space_group": "Fm-3m", "share_of_atoms": 0.2, "formation_energy_eV_per_atom": -0.436, "structure_is_from": "the Materials Project"}, {"formula": "NaBr", "space_group": "Fm-3m", "share_of_atoms": 0.2, "formation_energy_eV_per_atom": -1.8, "structure_is_from": "the Materials Project"}], "energy_above_that_mixture_meV_per_atom": 39}, "notes_on_the_results": {"notes": ["Through its 6 Br, Na shares a face with 1 Sn, edges with 3 Sn, and corners with 6 Ag and 3 Sn. Through its 6 Br, Ag shares a face with 1 Sn, edges with 3 Sn, and corners with 6 Na and 3 Sn. Through its 6 Br, Sn1 shares a face with 1 Na, edges with 3 Ag, and corners with 3 Na and 6 Sn (Sn–Br–Sn 129°). Through its 6 Br, Sn2 shares a face with 1 Ag, edges with 3 Na, and corners with 3 Ag and 6 Sn (Sn–Br–Sn 129°).", "No moments survive from a start with parallel spins.", "The band gap is indirect, from Γ to a point near k = (0.01, 0.26, 0.36). At their nearest, the two edges' k-points lie 0.28 Å⁻¹ apart. The least direct gap lies at Γ. Here k is in the reciprocal axes of the conventional cell."], "on_the_method": {"known_error": "On compounds with a large volume per atom in our tests, it missed measured formation enthalpies by 0.06 eV per atom and volumes by 1.7% on average. Its competing phases and elements may have used any of our builds. Put on one zero, their energies agreed within 0.13 meV per atom in nine of ten, but about one magnetic run in fifty ended in another state."}}, "run_times": {"relaxation_and_ground_state": ["The learned potential PET-MAD, first guess at the structure, which DFT may not use (10 atoms): 13 s on 4 vCPUs (AMD EPYC).", "r²SCAN+rVV10 single point, 3 runs (10 atoms): from 11 s (25 k-points) to 27 s (5×5×5 k-mesh) on 4 vCPUs (Intel Xeon), summing to 53 s.", "r²SCAN+rVV10 relaxation (10 atoms, 3×3×3 k-mesh, 8 steps): 32 s on 4 vCPUs (Intel Xeon).", "r²SCAN+rVV10 single point with band energies, 6 runs (10 atoms, 3×3×3 k-mesh): from 22 s (bands at 15 k-points) to 40 s (bands at 41 k-points) on 4 vCPUs (Intel Xeon), summing to 3.0 min.", "r²SCAN+rVV10+SOC single point with band energies, 2 runs (10 atoms, 25 k-points): 14 s (bands at 9 k-points) and 15 s (with a search for the band edges over many further k-points) on 16 vCPUs (Intel Xeon).", "Together these used 26 vCPU-minutes."]}}